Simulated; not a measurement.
{"formula": "Ca10InNb5O24", "space_group": "P1", "property": "relaxed structure and formation energy", "method": {"name": "r²SCAN", "program": "dft", "known_error": "On oxides and halides in our tests, it missed measured formation enthalpies by 0.07 eV per atom and volumes by 1% on average. Its competing phases and elements may have used any of our builds. Put on one zero, their energies agreed within 0.13 meV per atom in nine of ten, but about one magnetic run in fifty ended in another state."}, "notes": ["A learned potential took the relaxation's first steps, and DFT finished it. No distortion of lower symmetry was looked for, except any that an order of spins or orbitals brings, so the crystal may be unstable against one.", "The hull is built from a list of measured and predicted phases of these elements, in the same method. Most of those were relaxed by a learned potential and then loosely by DFT, which in a few left the potential's cell as it was.", "In our tests the cohesive energies of 22 transition metals missed by 0.4 eV per atom on average, and a compound carries its elements' errors in proportion.", "A label such as Ca1 counts that element's sites, in the structure's order.", "The formation energy is relative to fcc Ca, tetragonal In, bcc Nb and O₂ molecules.", "Our list of phases has no other structure of this formula, so none was compared.", "The relaxed crystal is itself among the listed phases, one from the Materials Project.", "In a wide-gap oxide of Ti, V, Nb, Ta, Mo or W, the gap in r²SCAN is typically 0 to 15% below the measured edge of absorption, by our tests."], "caution": "Some of these results are doubtful; see the notes after them.", "structure": {"cell": {"a": 7.986, "b": 7.989, "c": 9.715, "alpha": 113.33, "beta": 113.07, "gamma": 92.32}, "sites": [["Ca", "1a", 0, 0, 0], ["Ca", "1a", 0.001, 0.5019, 0.9838], ["Ca", "1a", 0.1093, 0.1564, 0.7453], ["Ca", "1a", 0.2041, 0.8047, 0.5066], ["Ca", "1a", 0.2153, 0.325, 0.4969], ["Ca", "1a", 0.3528, 0.9048, 0.2414], ["Ca", "1a", 0.5124, 0.5055, 0.0086], ["Ca", "1a", 0.5274, 0.0245, 0.0111], ["Ca", "1a", 0.6928, 0.2979, 0.4855], ["Ca", "1a", 0.7019, 0.8096, 0.4823], ["In", "1a", 0.8617, 0.4095, 0.2509], ["Nb", "1a", 0.0958, 0.6593, 0.749], ["Nb", "1a", 0.3489, 0.4034, 0.2427], ["Nb", "1a", 0.5994, 0.1683, 0.7416], ["Nb", "1a", 0.5992, 0.6711, 0.7466], ["Nb", "1a", 0.8723, 0.9126, 0.2522], ["O", "1a", 0.0196, 0.8404, 0.6611], ["O", "1a", 0.0429, 0.8143, 0.1582], ["O", "1a", 0.0644, 0.0529, 0.4722], ["O", "1a", 0.1558, 0.4959, 0.3168], ["O", "1a", 0.1642, 0.2626, 0.0203], ["O", "1a", 0.1952, 0.4714, 0.819], ["O", "1a", 0.2498, 0.8627, 0.9675], ["O", "1a", 0.3405, 0.6751, 0.6925], ["O", "1a", 0.3457, 0.2097, 0.3164], ["O", "1a", 0.4087, 0.6218, 0.215], ["O", "1a", 0.4071, 0.1305, 0.8084], ["O", "1a", 0.4603, 0.9693, 0.52], ["O", "1a", 0.5318, 0.3837, 0.701], ["O", "1a", 0.5544, 0.5704, 0.5122], ["O", "1a", 0.5746, 0.3303, 0.2074], ["O", "1a", 0.6591, 0.7441, 0.9825], ["O", "1a", 0.6592, 0.9856, 0.2958], ["O", "1a", 0.6844, 0.9256, 0.7987], ["O", "1a", 0.7618, 0.3401, 0.9886], ["O", "1a", 0.815, 0.1898, 0.698], ["O", "1a", 0.8277, 0.6887, 0.2863], ["O", "1a", 0.8783, 0.6338, 0.7925], ["O", "1a", 0.8803, 0.12, 0.1871], ["O", "1a", 0.9617, 0.4559, 0.5086]], "relaxed_in": "r²SCAN", "before_relaxation": {"source": "a calculated one from the Materials Project", "space_group": "P1", "cell": {"a": 8.053, "b": 8.089, "c": 9.836, "alpha": 113.28, "beta": 112.9, "gamma": 92.31}, "sites": [["Ca", "1a", 0, 0, 0], ["Ca", "1a", 0.0083, 0.5134, 0.9883], ["Ca", "1a", 0.1097, 0.1625, 0.7466], ["Ca", "1a", 0.2033, 0.8083, 0.5048], ["Ca", "1a", 0.2168, 0.3331, 0.4972], ["Ca", "1a", 0.3554, 0.9132, 0.2458], ["Ca", "1a", 0.5116, 0.5102, 0.0055], ["Ca", "1a", 0.5274, 0.0277, 0.0083], ["Ca", "1a", 0.6952, 0.3061, 0.4868], ["Ca", "1a", 0.7038, 0.8161, 0.4858], ["In", "1a", 0.8608, 0.4156, 0.2491], ["Nb", "1a", 0.1061, 0.6671, 0.7492], ["Nb", "1a", 0.3471, 0.4061, 0.2392], ["Nb", "1a", 0.6018, 0.1752, 0.743], ["Nb", "1a", 0.6082, 0.6761, 0.7488], ["Nb", "1a", 0.8727, 0.9215, 0.2557], ["O", "1a", 0.0194, 0.8497, 0.665], ["O", "1a", 0.0452, 0.8208, 0.162], ["O", "1a", 0.0658, 0.0616, 0.4748], ["O", "1a", 0.1555, 0.5033, 0.3168], ["O", "1a", 0.16, 0.2629, 0.0193], ["O", "1a", 0.1939, 0.4741, 0.8175], ["O", "1a", 0.2525, 0.8667, 0.9712], ["O", "1a", 0.3391, 0.6828, 0.6939], ["O", "1a", 0.3477, 0.217, 0.3196], ["O", "1a", 0.4008, 0.6243, 0.207], ["O", "1a", 0.4099, 0.1431, 0.8139], ["O", "1a", 0.4598, 0.9728, 0.522], ["O", "1a", 0.532, 0.3896, 0.7004], ["O", "1a", 0.5545, 0.5783, 0.5122], ["O", "1a", 0.5728, 0.3337, 0.2036], ["O", "1a", 0.6577, 0.7504, 0.983], ["O", "1a", 0.6594, 0.9956, 0.2997], ["O", "1a", 0.6863, 0.9327, 0.8005], ["O", "1a", 0.766, 0.3514, 0.9889], ["O", "1a", 0.8148, 0.1938, 0.6941], ["O", "1a", 0.8261, 0.6969, 0.2899], ["O", "1a", 0.879, 0.6411, 0.795], ["O", "1a", 0.8796, 0.1253, 0.1855], ["O", "1a", 0.9612, 0.4636, 0.508]]}}, "values": {"formation_energy_eV_per_atom": -3.145, "energy_above_hull_meV_per_atom": 13, "cohesive_energy_eV_per_atom": 6.23, "band_gap_eV": 3.46, "density_g_per_cm3": 4.45, "volume_Å3_per_atom": 12.73, "magnetic_order": "none", "dimensions_of_bonding": 3, "is_polar": true, "nearest_neighbours_Å": {"Nb–O": 1.88, "In–O": 2.16, "Ca–O": 2.25}, "neighbours": {"Ca1, Ca2 and Ca7": "8 O at 2.28 to 3.10 Å [more O from 3.24 Å]", "Ca3 and Ca6": "6 O at 2.25 to 2.33 Å [CaO₆ octahedron, angles 83 to 101°]", "Ca4": "8 O (5 at 2.32 to 2.44, 2 at 2.76 to 2.81 and 1 at 3.15 Å) [2 more O at 3.34 to 3.42 Å]", "Ca5": "8 O (6 at 2.29 to 2.55 and 2 at 2.89 to 2.95 Å) [1 more O at 3.20 Å]", "Ca8, Ca9 and Ca10": "8 O at 2.32 to 2.97 Å [more O from 3.21 Å]", "In": "6 O (1 at 2.16, 3 at 2.17 and 2 at 2.18 Å) [InO₆ octahedron, angles 85 to 99°]", "Nb1, Nb2 and Nb4": "6 O at 1.88 to 2.24 Å [NbO₆ octahedron, uneven bonds, angles 81 to 98°]", "Nb3 and Nb5": "6 O (5 at 1.89 to 2.03 and 1 at 2.26 to 2.28 Å) [NbO₆ octahedron, uneven bonds, angles 82 to 100°]", "O1, O2, O6, O9 and O10": "1 Nb at 1.94 to 1.96 Å and 4 Ca (3 at 2.26 to 2.59 and 1 at 2.95 to 3.15 Å)", "O3, O5, O7 and O12": "1 Nb at 1.88 to 1.93 Å and 3 Ca at 2.30 to 2.42 Å", "O4 and O23": "1 Nb at 2.00 Å, 1 In at 2.17 to 2.18 Å and 3 Ca (2 at 2.28 to 2.54 and 1 at 2.89 to 3.00 Å)", "O8": "2 Nb at 1.93 and 2.24 Å and 3 Ca (1 at 2.36, 1 at 2.55 and 1 at 2.97 Å)", "O11": "1 Nb at 1.94 Å and 4 Ca (2 at 2.25 to 2.33 and 2 at 2.71 to 2.81 Å)", "O13": "2 Nb at 1.96 and 2.16 Å (152° apart) and 3 Ca (1 at 2.40, 1 at 2.75 and 1 at 2.82 Å)", "O14 and O16": "2 Nb (1 at 1.96 to 1.97 and 1 at 2.24 to 2.26 Å) and 2 Ca at 2.35 to 2.48 Å", "O15": "1 Nb at 2.03 Å, 1 In at 2.18 Å and 3 Ca (1 at 2.33, 1 at 2.61 and 1 at 2.72 Å)", "O17 and O20": "1 Nb at 1.94 to 1.97 Å and 4 Ca at 2.26 to 2.77 Å", "O18": "2 Nb at 1.91 and 2.28 Å and 3 Ca (1 at 2.37, 1 at 2.70 and 1 at 2.90 Å)", "O19 and O24": "1 Nb at 2.03 Å, 1 In at 2.17 Å and 2 Ca at 2.29 to 2.46 Å", "O21": "1 Nb at 1.99 Å, 1 In at 2.16 Å and 3 Ca (1 at 2.38, 1 at 2.65 and 1 at 2.76 Å)", "O22": "2 Nb at 1.96 and 2.15 Å (149° apart) and 3 Ca (1 at 2.39, 1 at 2.67 and 1 at 2.86 Å)"}, "shortest_distances_of_other_pairs_Å": {"Ca–Ca": 3.2, "Ca–In": 3.21, "Ca–Nb": 3.21, "In–Nb": 3.92, "Nb–Nb": 3.96}, "lowest_mixture_of_other_formulas": [{"formula": "Ca4Nb2O9", "space_group": "P2_1/c", "share_of_atoms": 0.75, "formation_energy_eV_per_atom": -3.243, "structure_is_from": "the Materials Project"}, {"formula": "Ca2InNbO6", "space_group": "P2_1/c", "share_of_atoms": 0.25, "formation_energy_eV_per_atom": -2.902, "structure_is_from": "the Materials Project"}], "energy_above_that_mixture_meV_per_atom": 13}, "notes_on_the_results": {"notes": ["Through its 6 to 8 O, each Ca shares faces with 0 to 2 Ca, 0 to 1 In and 0 to 2 Nb, edges with 4 to 5 Ca, 0 to 1 In and 0 to 3 Nb, and corners with 2 to 7 Ca, 0 to 1 In and 1 to 6 Nb. Through its 6 O, In shares faces with 2 Ca, edges with 4 Ca, and corners with 2 Ca and 6 Nb. Through their 6 O, Nb1 and Nb3 each share faces with 2 Ca, edges with 4 Ca, and corners with 5 Ca, 1 In and 2 Nb (Nb–O–Nb 144 to 152°). Through their 6 O, Nb2 and Nb5 each share faces with 2 Ca, edges with 4 Ca, and corners with 5 Ca, 2 In and 1 Nb (Nb–O–Nb 146 to 147°). Through its 6 O, Nb4 shares faces with 2 Ca, edges with 4 Ca, and corners with 2 Ca and 6 Nb (Nb–O–Nb 144 to 152°).", "No moments survive from a start with parallel spins.", "Whether the band gap is direct is left open, since the calculated cell is nearly 2 copies of a smaller one, whose bands it folds together."]}, "run_times": {"relaxation_and_ground_state": ["The learned potential PET-MAD, first guess at the structure, which DFT may not use (40 atoms): 13 s on 4 vCPUs (AMD EPYC).", "r²SCAN single point, 2 runs (40 atoms): 34 s (3×3×3 k-mesh, spin-polarised) and 52 s (96 k-points) on 16 vCPUs (AMD EPYC).", "r²SCAN relaxation (40 atoms, 3×3×3 k-mesh, 6 steps): 35 s on 16 vCPUs (AMD EPYC).", "r²SCAN single point with band energies, 3 runs (40 atoms, 3×3×3 k-mesh): from 27 s (bands at 15 k-points) to 87 s (bands at 125 k-points) on 16 vCPUs (AMD EPYC), summing to 2.6 min.", "Together these used 74 vCPU-minutes."]}}